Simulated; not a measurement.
{"formula": "EuOs2P2", "space_group": "I4/mmm", "property": "optical response and colour of a metal", "method": {"name": "r²SCAN", "program": "dft", "known_error": "In our tests on 21 metals, its reflectance near 633 nm missed the measured one by 4 percentage points in the median, but by 19 to 28 in copper, TiN and AuAl₂, and in an earlier test by 38 in VN."}, "notes": ["The spectrum is that of independent particles, without local fields or spin–orbit coupling. The free electrons' damping isn't calculated, but taken as 0.1 eV. The transitions between bands are smeared by 0.1 eV, and their lifetimes, which would smooth peaks and dips, are left out.", "A reflectance is a flat surface's at normal incidence, and the colour is that of its mirror reflection in daylight. They and ε are means over polarisations. The film is free-standing and has that mean ε, and the sunlight is AM1.5G. The sphere is far smaller than the wavelength, and a value for a range is a mean over photon energy. The dip is the lowest clear local minimum from 390 to 750 nm, and its place is only rough.", "These are the figures of the magnetic order that is given, and can change much with that order. The plasma energy and colour can be far off if the moments are false. r²SCAN misplaces the f levels of Eu, so the transitions from or to them are unreliable.", "The lowest plasmon is taken as the first energy at which ε₁ rises through zero with an ε₂ under 2, or under 5 if that zero is sharp. The strongest peak of energy loss can lie far higher. Over 8 eV ε₁ often grazes zero, so the plasmon can be many eV wide, and another zero could have counted. Its energy hasn't been tested against measurement.", "The remaining notes are on the crystal's structure and ground state.", "A real form can lie above another if it is made at high pressure or temperature. DFT can also misrank two forms, as r²SCAN puts rutile above anatase, and hcp Co above bcc.", "r²SCAN puts Eu's filled 4f levels too high, which narrows the gap of a compound of divalent Eu or closes it, and its volume can be 5% too small.", "r²SCAN can choose the wrong magnetic order in a metal."], "caution": "The crystal's structure or ground state is in some doubt; see the notes after the results.", "values": {"unscreened_plasma_energy_of_free_electrons_eV": 3.66, "least_unscreened_plasma_energy_over_polarisations_eV": 3.53, "polarisation_of_plasmon_and_onset": "none, as they are those of the mean ε", "lowest_plasmon_eV": 19.51, "interband_onset_eV": null, "reflectance_percent": {"450 nm": 39, "550 nm": 39, "633 nm": 39, "650 nm": 42}, "permittivity_at_633_nm": {"ε1": 3.9, "ε2": 10}, "dip_in_reflectance": {"wavelength_nm": 610, "reflectance_percent": 38}, "interband_ε2": {"0.5 eV": 29, "0.75 eV": 27, "1 eV": 20, "1.25 eV": 16, "1.5 eV": 15, "2 eV": 9.9, "3 eV": 12, "5 eV": 7.4}, "colour_CIELAB": {"L*": 68, "a*": 1, "b*": 0, "C*": 1}, "sunlight_absorbed_by_an_opaque_piece_percent": 53, "daylight_through_a_10_nm_film_percent": 38, "width_of_hyperbolic_range_eV": 0.0, "absorption_of_a_small_sphere_in_water_um2_per_um3": {"400 to 700 nm": 15, "700 to 1350 nm": 7.2}, "mean_interband_ε2_from_800_to_2500_nm": 21}, "structure": {"cell": {"a": 4.055, "c": 10.739}, "sites": [["Eu", "2a", 0, 0, 0], ["Os", "4d", 0, 0.5, 0.25], ["P", "4e", 0, 0, 0.3562]], "relaxed_in": "r²SCAN", "starting_structure": "a calculated one from the Materials Project"}, "ground_state": {"method": "r²SCAN", "program": "dft", "energy_above_hull_meV_per_atom": 8, "magnetic_order": "ferromagnetic"}, "notes_on_the_results": {"notes": ["The free electrons' plasma energy is 3.66 eV (3.5 across c and 3.9 along c). The mean ε₁ first rises through zero at 1.17 eV, but with an ε₂ of 18 that is too damped to count as a plasmon. The lowest zero that is sharp, or has little loss, is the plasmon at 19.51 eV.", "Up to 8 eV, the mean ε₂ of the transitions between bands has local peaks of 13 at 3.2 eV and 9.3 at 5.6 eV. It is already over 1 at 0.3 eV, the lowest energy that is looked at, so no onset is given. A clear window, in which it stays under 1 just above the plasmon, is looked for only where the plasmon lies under 5 eV.", "At 633 nm, by axis, ε is 6.3 + 12i across c and −0.82 + 7.3i along c.", "Between 0.5 and 5 eV, a small sphere of it in water absorbs with its most prominent peak at 1.92 eV, where its cross-section for each volume is 16 μm² per μm³ and ε is −1.5 + 7.6i for the polarisation that absorbs most. By 5 eV that cross-section has risen further, to 36. The sphere's plasmon needs ε₁ near −3.5 and a small ε₂.", "From 6.15 eV to 7.87 eV, ε₁ is negative for one polarisation and positive for another, and that is the widest of several such stretches. But to count as hyperbolic it has to be larger in size than ε₂ in both, and no such range is 0.05 eV wide. Within that stretch it comes nearest at 6.80 eV, where ε is −1.8 + 7.3i across c and 3.9 + 9.1i along c.", "The remaining notes are on the crystal's structure and ground state.", "The crystal lies 8 meV per atom above another structure of this formula, one from our own calculations in space group Fddd."]}, "run_times": {"this_property": ["r²SCAN single point with independent-particle optics (5 atoms, 972 k-points, 49 empty bands, spin-polarised): 19 min on 4 vCPUs (AMD EPYC)."]}}